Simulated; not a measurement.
{"formula": "InAlSb2", "space_group": "P-4m2", "property": "point defect", "of": {"defect": "interstitial Sb"}, "method": {"name": "HSE06 supercell at one k-point, with the atoms held where r²SCAN+rVV10 left them after a search in PBEsol, and corrected for its size", "program": "VASP 6.6.1, with our DFT code for the band gap and the permittivities, and pydefect 0.10.1 for the correction", "known_error": "This sort of defect wasn't checked systematically, but donors' levels deeper than 0.1 eV were 0.3 eV from measured ones on average, and anion vacancies' 0.5 eV."}, "notes": ["Charges from +3 to −3 were calculated, in a supercell of 48 atoms whose images lie 11.8 Å apart. There, at one mean-value k-point, away from Γ, VASP relaxed 25 defect structures with PBEsol, and then, with r²SCAN+rVV10, the best at each charge that the defect held. A relaxation stops, often at its first step in the second functional, once it is predicted to gain under 4 meV more in the first or 8 meV in the second, and that gain is counted. One that runs out of steps may have up to 50 meV left. The size correction (after Kumagai and Oba) uses a static permittivity of 13.5 to 13.8 by axis.", "Each charge's spin was chosen at a k-point that splits degenerate levels, and in PBEsol unless another came close there, so a higher one may be the true one. Only its likeliest places were calculated, so a lower one may have been missed. Only the nearest neighbours are listed, so longer bonds may be left out.", "The remaining notes are on the crystal's structure and ground state.", "Without spin–orbit coupling, a narrow gap in r²SCAN+rVV10 of a compound of Sb, Te, Hg or Tl can be too wide as well as too narrow.", "With spin–orbit coupling a gap in r²SCAN+rVV10 is usually too narrow, so it needn't be nearer the real one than the gap without."], "caution": "Some of these results are doubtful; see the notes after them.", "values": {"host_band_gap_eV": 1.26, "stable_charges": [3, 1, 0, -1], "further_charges_may_be_stable": true, "transition_levels": [{"charges": "+3/+1", "above_valence_band_eV": 0.04, "below_conduction_band_eV": 1.22}, {"charges": "+1/0", "above_valence_band_eV": 0.58, "below_conduction_band_eV": 0.68}, {"charges": "0/-1", "above_valence_band_eV": 0.75, "below_conduction_band_eV": 0.51}]}, "structure": {"cell": {"a": 4.476, "c": 6.34}, "sites": [["In", "1a", 0, 0, 0], ["Al", "1c", 0.5, 0.5, 0.5], ["Sb", "2g", 0, 0.5, 0.2669]], "relaxed_in": "r²SCAN+rVV10", "starting_structure": "a calculated one from the Materials Project"}, "ground_state": {"method": "r²SCAN+rVV10", "program": "our DFT code", "energy_above_hull_meV_per_atom": 8, "magnetic_order": "none"}, "notes_on_the_results": {"notes": ["VASP then ran HSE06 on five of the defect's structures and on the perfect cell, with the atoms held. Those are the states that were stable in r²SCAN or might become so, and the hybrid hasn't tested any other charge. The valence-band top is the perfect cell's highest level, moved by r²SCAN's step from its k-point to the true top, and the gap of 1.3 eV is HSE06's by our DFT code. These values leave out spin–orbit coupling, which narrows the ground state's gap by 0.22 eV.", "As the Fermi level rises through the gap, the defect's charge goes from +3 to +1, then 0, then −1. (+3/+1) lies 0.04 eV above the valence-band top and 1.22 eV below the conduction-band bottom. It takes more than one electron at once (negative U), and there the charge +2 lies 0.12 eV higher. (+1/0) lies 0.58 eV above the valence-band top and 0.68 eV below the conduction-band bottom. (0/−1) lies 0.75 eV above the valence-band top and 0.51 eV below the conduction-band bottom.", "Counting from the valence-band top, the study from r²SCAN+rVV10's energies, in the same gap, has (+3/+1) at 0.01 eV; (+1/0) at 0.47 eV; (0/−1) at 0.66 eV.", "At a charge of −1, it has 1 Al at 2.71 Å, 2 In at 2.72 to 2.92 Å and 1 Sb at 2.90 Å, and one Sb atom has moved 1.4 Å away from it. At a charge of 0, with one unpaired electron and 62% of the atoms' spin on two Sb, it has 2 In at 2.75 to 2.94 Å, 1 Al at 2.77 Å and 1 Sb at 2.83 Å, and one Sb atom has moved 1.4 Å away from it. At a charge of +1, it has 2 Al at 2.57 to 3.02 Å and 2 Sb at 2.78 to 3.06 Å, and one Sb atom has moved 0.9 Å away from it. At a charge of +3, it has 2 Al at 2.99 Å, 2 In at 3.04 Å and 6 Sb at 3.13 to 3.21 Å.", "That near the valence-band top, and at so high a charge, (+3/+1) may not lie in the gap at all, given the error of the correction for the cell's size. The search stops at a charge of +3, though the defect has more electrons to lose. So a level may be missing where the Fermi level is low.", "The charge 0 is stable by only 0.09 eV, which is within this method's error, so it may not be stable at all.", "The remaining notes are on the crystal's structure and ground state.", "The crystal lies 8 meV per atom above another structure of this formula, one from Alexandria in space group I-42d."]}, "run_times": {"this_property": ["Our DFT code, r²SCAN single point, 2 runs (4 atoms): 3 s (294 k-points) and 6 s (72 k-points) on 4 vCPUs.", "Our DFT code, r²SCAN single point with band energies, 3 runs (4 atoms): from 4 s (245 k-points, bands at 4 k-points) to 13 s (72 k-points, bands at 66 k-points) on 4 vCPUs (Intel Xeon), summing to 27 s.", "Our DFT code, HSE06 single point with band energies (4 atoms, 108 k-points, bands at 2 k-points): 17 s on 16 vCPUs (AMD EPYC).", "Our DFT code, r²SCAN DFPT Γ-point phonons, permittivity and Born charges with their ground state (4 atoms, 245 k-points, further k-points of its own for the field's response): 78 s on 4 vCPUs (Intel Xeon Platinum 8488C).", "pydefect, finite-size charge corrections, 33 runs: 2 to 3 s each on 4 vCPUs, summing to 70 s.", "Its runs, timed or not, include those on the perfect crystal, and the semilocal search for the defect's structures."]}}